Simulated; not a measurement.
{"formula": "Fe14GaSi", "space_group": "P4/mmm", "property": "plasma frequency and Fermi velocity", "method": {"name": "r²SCAN", "program": "The DFT code and BoltzTraP2 26.3.1", "known_error": "In our tests on 28 metals, its plasma frequencies missed the measured ones by 13% in the median and were mostly too high, most of all in the magnets Fe and FeSn, at 1.7 and 2.6 times the measured."}, "notes": ["BoltzTraP2 interpolated the bands from 1764 irreducible k-points. The sums over the Fermi surface are at 300 K, without spin–orbit coupling. The plasma frequency is Drude's, unscreened. All electrons are taken to have one mean free path λ, which isn't calculated. Correlations that make electrons heavier are left out.", "These are the figures of the magnetic order that is given, and can change much with that order.", "The remaining notes are on the crystal's structure and ground state.", "r²SCAN puts the magnetic metals Cr, Fe and Co too low in energy beside many of their compounds, so one that has been made can seem unstable, most of all where that element is among its competing phases.", "r²SCAN can give a metal moments that are too large, or that the real one lacks, and can choose the wrong order."], "values": {"plasma_frequency_eV": 4.16, "rms_fermi_velocity_1e5_m_per_s": 4.12, "resistivity_times_mean_free_path_1e-16_ohm_m2": 14.0, "lowest_plasma_frequency_eV": 3.53, "highest_plasma_frequency_eV": 4.44, "resistivity_times_mean_free_path_along_best_axis_1e-16_ohm_m2": 11.9, "resistivity_times_mean_free_path_along_worst_axis_1e-16_ohm_m2": 21.8, "spin_polarisation_of_current_percent": 56}, "structure": {"cell": {"a": 4.961, "c": 7.779}, "sites": [["Fe", "1a", 0, 0, 0], ["Fe", "1c", 0.5, 0.5, 0], ["Fe", "2e", 0, 0.5, 0.5], ["Fe", "2f", 0, 0.5, 0], ["Fe", "8r", 0.2513, 0.2513, 0.2551], ["Ga", "1b", 0, 0, 0.5], ["Si", "1d", 0.5, 0.5, 0.5]], "relaxed_in": "r²SCAN", "starting_structure": "a calculated one from the Alexandria database"}, "ground_state": {"method": "r²SCAN", "program": "dft", "energy_above_hull_meV_per_atom": 64, "magnetic_order": "ferromagnetic"}, "notes_on_the_results": {"notes": ["The plasma frequency is 4.44 eV in the ab plane and 3.53 along c, with a root mean square of 4.16.", "The resistivity times λ is 11.9 × 10⁻¹⁶ Ω m² in the ab plane and 21.8 along c, with a harmonic mean of 14.0.", "The mean plasma frequency is 3.67 eV for the majority spin and 1.95 eV for the minority spin, which add in squares. In these sums the two spins have 0.15 and 0.31 states per eV and atom, with root-mean-square velocities of 6.36 and 2.36 × 10⁵ m/s. With one relaxation time, the current's spin polarisation is 56%, in favour of the majority spin."]}, "run_times": {"this_property": ["r²SCAN single point with band energies, 22 runs (16 atoms, 1,210 k-points, spin-polarised): from 32 s (bands at 229 k-points) to 65 s (bands at 160 k-points) on 16 vCPUs (AMD EPYC), summing to 20 min.", "BoltzTraP2, band interpolation and Boltzmann transport, 5 runs (16 atoms, 20 bands): from 10 s (50 irreducible k-points) to 33 s (1,764 irreducible k-points) on 4 vCPUs (AMD EPYC), summing to 87 s.", "Together these used 5.4 vCPU-hours."]}}